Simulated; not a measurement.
{"formula": "Zn2Ti3O8", "space_group": "R-3m", "property": "elastic stiffness", "method": {"name": "r²SCAN, from the stresses under strains of about 1% with the atoms relaxed, at 0 K", "program": "dft", "known_error": "In our tests of r²SCAN on semiconductors and insulators without moments, the bulk modulus was typically 6% from the measured one (167 crystals), and the shear modulus 4%, mostly too high (57)."}, "notes": ["The constants are the independent ones, in Voigt's notation, with x along a and y in the plane of a and b.", "The first three moduli are a polycrystal's, as Hill's means of Reuss's and Voigt's bounds, and they give the sound speeds and the Debye temperature. The hydrostatic bulk modulus is a single crystal's, in the limit of zero pressure. The minimum conductivity is Cahill's estimate of what vibrations alone would carry in the same solid fully disordered, at high temperature, and isn't the crystal's.", "An elastically stable crystal can still have unstable vibrations.", "The remaining notes are on the crystal's structure and ground state.", "The gap in r²SCAN is typically 20 to 30% too narrow, by our tests."], "caution": "Some of these results are doubtful; see the notes after them.", "values": {"bulk_modulus_GPa": 157, "shear_modulus_GPa": 59.8, "young_modulus_GPa": 159, "poisson_ratio": 0.33, "elastically_stable": true, "elastic_constants_GPa": {"C11": 345, "C12": 122, "C13": 89.7, "C33": 190, "C44": 29.9, "C14": 17.5}, "density_g_per_cm3": 4.61, "hydrostatic_bulk_modulus_GPa": 149, "bulk_modulus_bounds_GPa": [149, 165], "shear_modulus_bounds_GPa": [46.7, 72.9], "universal_anisotropy_index": 2.9, "bulk_over_shear_modulus": 2.62, "young_moduli_along_x_y_z_GPa": [265, 265, 156], "linear_compressibilities_along_x_y_z_per_TPa": [1.38, 1.38, 3.96], "longitudinal_sound_speed_km_per_s": 7.16, "transverse_sound_speed_km_per_s": 3.6, "mean_sound_speed_km_per_s": 4.04, "debye_temperature_K": 538, "minimum_lattice_thermal_conductivity_W_per_m_K": 1.6}, "measured": ["Measured on ZnTi1.5O4 (alloy, spinel, Fd-3m): density 4.52 g/cm³ (X-ray density)."], "structure": {"cell": {"a": 5.96, "c": 14.121}, "sites": [["Zn", "6c", 0, 0, 0.3852], ["Ti", "9d", 0.5, 0, 0.5], ["O", "6c", 0, 0, 0.2435], ["O", "18h", 0.1554, 0.8446, 0.0969]], "relaxed_in": "r²SCAN", "starting_structure": "a calculated one from the Materials Project"}, "ground_state": {"method": "r²SCAN", "program": "dft", "energy_above_hull_meV_per_atom": 92, "magnetic_order": "none"}, "notes_on_the_results": {"notes": ["The crystal is so anisotropic that its polycrystal's shear modulus, and what follows from that, is only a rough guide.", "The remaining notes are on the crystal's structure and ground state.", "The crystal lies 92 meV per atom above another structure of this formula, one from the Materials Project in space group P4_332."]}, "run_times": {"this_property": ["r²SCAN relaxation in a fixed cell for the elastic constants, 4 runs (13 atoms, 5×5×5 k-mesh): from 9 s to 13 s (both of those: 4 steps) on 16 vCPUs (AMD EPYC), summing to 43 s.", "r²SCAN relaxation in a fixed cell for the elastic constants (13 atoms, 5×5×5 k-mesh, 2 steps): 8 s on 4 vCPUs (AMD EPYC).", "Together these used 12 vCPU-minutes."]}}